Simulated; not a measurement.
{"formula": "Ca2RuGaN", "space_group": "P4/mmm", "property": "plasma frequency and Fermi velocity", "method": {"name": "r²SCAN", "program": "The DFT code and BoltzTraP2 26.3.1", "known_error": "In our tests on 28 metals, its plasma frequencies missed the measured ones by 13% in the median and were mostly too high, most of all in the magnets Fe and FeSn, at 1.7 and 2.6 times the measured."}, "notes": ["BoltzTraP2 interpolated the bands from 504 irreducible k-points. The sums over the Fermi surface are at 300 K, without spin–orbit coupling. The plasma frequency is Drude's, unscreened. All electrons are taken to have one mean free path λ, which isn't calculated. Correlations that make electrons heavier are left out."], "structure": {"cell": {"a": 4.951, "c": 3.799}, "sites": [["Ca", "2e", 0, 0.5, 0.5], ["Ru", "1a", 0, 0, 0], ["Ga", "1c", 0.5, 0.5, 0], ["N", "1b", 0, 0, 0.5]], "relaxed_in": "r²SCAN", "starting_structure": "a calculated one from the Alexandria database"}, "values": {"plasma_frequency_eV": 4.65, "rms_fermi_velocity_1e5_m_per_s": 7.69, "resistivity_times_mean_free_path_1e-16_ohm_m2": 17.7, "lowest_plasma_frequency_eV": 4.22, "highest_plasma_frequency_eV": 4.85, "resistivity_times_mean_free_path_along_best_axis_1e-16_ohm_m2": 16.4, "resistivity_times_mean_free_path_along_worst_axis_1e-16_ohm_m2": 21.0}, "ground_state": {"method": "r²SCAN", "program": "dft", "energy_above_hull_meV_per_atom": 105, "magnetic_order": "none"}, "notes_on_the_results": {"notes": ["The plasma frequency is 4.85 eV in the ab plane and 4.22 along c, with a root mean square of 4.65. On their own k-mesh, these sums have 0.26 states per eV and atom at the Fermi level.", "The resistivity times λ is 16.4 × 10⁻¹⁶ Ω m² in the ab plane and 21.0 along c, with a harmonic mean of 17.7."]}, "run_times": {"this_property": ["r²SCAN single point with band energies, 4 runs (5 atoms, 448 k-points): from 8 s (bands at 90 k-points) to 14 s (bands at 320 k-points) on 4 vCPUs (AMD EPYC), summing to 43 s.", "r²SCAN single point with band energies (5 atoms, 448 k-points, bands at 504 k-points): 6 s on 16 vCPUs (AMD EPYC).", "BoltzTraP2, band interpolation and Boltzmann transport, 3 runs (5 atoms, 5 bands): from 7 s (90 irreducible k-points) to 8 s (504 irreducible k-points) on 4 vCPUs (AMD EPYC), summing to 22 s.", "Together these used 5.9 vCPU-minutes."]}}